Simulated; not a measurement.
{"formula": "Sr2LaMn2O7", "space_group": "I4/mmm", "property": "magnetic ordering temperature, exchange couplings and magnons", "method": {"name": "r²SCAN linear response, with a classical Monte Carlo", "program": "The DFT code and UppASD 6.0.2"}, "notes": ["These values belong to the calculated collinear order, which may well not be the real one, and another order would have others.", "The spins are turned slightly, with all the electrons free to relax, and the energy is mapped on E = −Σ J e·e over pairs of unit vectors, so a positive J favours parallel spins.", "The response leaves out the U with which the crystal was relaxed.", "The Curie–Weiss temperature is much rougher than an ordering temperature, and can have the wrong sign where couplings compete.", "A coupling's neighbours are the number of such pairs that an atom of its first site has, on average.", "The remaining notes are on the crystal's structure and ground state.", "r²SCAN+U can choose the wrong magnetic order, or give one to a crystal that really has none."], "caution": "Some of these results are doubtful; see the notes after them.", "values": {"curie_temperature_K": 271, "mean_field_temperature_K": 425, "curie_weiss_temperature_K": 425, "model_keeps_the_order": true, "magnon_bandwidth_meV": 102, "spin_wave_stiffness_meV_Å2": 141, "exchange_stiffness_pJ_per_m": 2.6, "mean_spins_with_what_they_induce_μB": {"Mn": 3.5}, "chief_couplings": [{"pair": "Mn–Mn", "distance_Å": 3.87, "neighbours": 4, "J_meV": 21.1}, {"pair": "Mn–Mn", "distance_Å": 3.92, "neighbours": 1, "J_meV": 2.3}, {"pair": "Mn–Mn", "distance_Å": 5.51, "neighbours": 4, "J_meV": -0.46}, {"pair": "Mn–Mn", "distance_Å": 6.67, "neighbours": 4, "J_meV": 0.1}, {"pair": "Mn–Mn", "distance_Å": 7.75, "neighbours": 4, "J_meV": 5.7}]}, "structure": {"cell": {"a": 3.874, "c": 20.016}, "sites": [["Sr", "4e", 0, 0, 0.1834], ["La", "2a", 0, 0, 0], ["Mn", "4e", 0, 0, 0.402], ["O", "2b", 0, 0, 0.5], ["O", "4e", 0, 0, 0.3068], ["O", "8g", 0, 0.5, 0.0921]], "relaxed_in": "r²SCAN+U (U = 1.7 eV on Mn)", "starting_structure": "a calculated one from the Alexandria database"}, "ground_state": {"method": "r²SCAN+U", "program": "dft", "energy_above_hull_meV_per_atom": 0, "magnetic_order": "ferromagnetic", "kind_of_order_is_decided_in_this_method": false}, "notes_on_the_results": {"notes": ["An oxide or a halide without a gap is often a false metal, whose couplings can be far from the real crystal's.", "In this calculation it is a metal.", "All of one atom's couplings add up to: Mn +110 meV. The model fades them out between 12 and 24 Å, and each sum is of the faded ones, though the chief couplings are given whole.", "In the model this order is stable against every small turn, so no spiral, canting or other order lies lower.", "In one direction its order has next to no stiffness, since its layers or chains are hardly coupled or since couplings cancel, and a lone layer or chain of such spins never quite orders. So the Monte Carlo's figure is only an estimate: the temperature at which the order spreads across the finite sample that was simulated, or across one of its layers. Whether and where the real crystal orders would depend on its anisotropy and on quantum fluctuations, which are left out.", "The magnons are from linear spin-wave theory without anisotropy. Their stiffness is the geometric mean of three principal values that run from 19 to 390 meV Å². The higher magnons would be broadened by the electrons' spin flips.", "The response is on a k-mesh of 675 points, with a smearing of 0.1 eV.", "A metal's distant couplings converge slowly. In our test on 142 metals of up to 16 atoms, by the force theorem, a k-mesh 1.5 times as fine, with the couplings faded out by 36 Å, changed the mean-field temperature by a median 1%. It changed those stiffnesses and magnon speeds that we would give as values by a median 3%, and one in ten by over 14%, and it reversed the order's stability against small turns in 9 of the metals.", "The remaining notes are on the crystal's structure and ground state.", "The magnetic order is undecided, since the lowest states are too close to rank with confidence.", "The Mn ions lie on a symmetry axis and, by a rough count from the net moment, may have their d level partly filled, and no run started from a Jahn–Teller distortion that alternates from ion to ion. So r²SCAN+U could have missed a gap that needs such a distortion, or an order of the orbitals or charges.", "The crystal comes out as a metal with its U, which suits insulators: a U favours moments, and an order of charges or orbitals that would open a gap can be missed."]}, "run_times": {"this_property": ["r²SCAN single point (12 atoms, 100 k-points, spin-polarised, light settings): 20 s on 4 vCPUs (Intel Xeon).", "r²SCAN single point with exchange couplings (12 atoms, 675 k-points, spin-polarised): 22 min on 4 vCPUs (Intel Xeon).", "UppASD, classical Heisenberg Monte Carlo temperature scan with the model's ground state and spin waves (2 spins and 769 couplings per cell, supercells of some thousands of spins): 6.5 min on 2 vCPUs (AMD EPYC).", "Together these used 1.7 vCPU-hours."]}}